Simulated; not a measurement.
{"formula": "PdS2", "space_group": "Pnnm", "property": "orbital make-up of the electronic states", "method": {"name": "r²SCAN, with Löwdin's projections of the states", "program": "our DFT code", "known_error": "In our tests on 61 crystals, our DFT code and VASP agreed within 0.05 eV on a centre and 1 point on a share nine times in ten, but another choice of orbitals often changes a share by 10 to 60% of itself, and typically moves a centre by 0.1 eV, or by 0.3 for an early metal's d and 0.7 for a metal's p."}, "notes": ["Our DFT code projects the states on free atoms' orbitals, made orthogonal by Löwdin's method, and our own script averages over energy, so counts and shares are approximate.", "A shell's centre is the mean energy of the middle 80% of its filled states, over all its element's atoms, and its marks are the means around their 10% and 90% points. Its count includes its share of the bonds, so a formally empty shell has one too.", "Energies are from the Fermi level, and states are counted down to −12 eV, or −17 for S 3p. A shell may have gaps between its marks, so its centre is a mean and needn't be a level. Weight in a distant band can pull a mark far out, and the centre too.", "Densities of states are of both spins, and are converged to about 5%, except beside narrow peaks and in dips. Those at the Fermi level are averaged over about 0.1 eV, so beside a steep edge they take in its tail.", "The rest of the states lies in shells that aren't named, such as most elements' outer s, or in no orbital, as between the atoms. Most metals' empty p shells aren't projected on, so their neighbours' counts and shares take in part of that weight."], "caution": "The crystal's structure or ground state is in some doubt; see the notes after the results.", "structure": {"cell": {"a": 4.827, "b": 5.752, "c": 3.841}, "sites": [["Pd", "2a", 0, 0, 0], ["S", "4g", 0.1715, 0.3977, 0]], "relaxed_in": "r²SCAN", "starting_structure": "a calculated one from the Open Quantum Materials Database"}, "values": {"filled_shells": {"Pd 4d": {"electrons_per_atom": 9.0, "centre_eV": -3.24, "lower_mark_eV": -5.8, "upper_mark_eV": -1.3}, "S 3p": {"electrons_per_atom": 4.2, "centre_eV": -5.03, "lower_mark_eV": -8.2, "upper_mark_eV": -1.5}}, "states_at_the_fermi_level_per_eV_per_atom": 0.48, "mean_states_per_eV_per_atom_in_ranges_from_the_fermi_level": {"−1.5 to 0 eV": 0.45, "−0.3 to 0 eV": 0.47, "0 to 0.3 eV": 0.53, "0 to 1.5 eV": 0.4}, "shares_at_the_fermi_level_percent": {"S 3p": 50, "Pd 4d": 42, "the rest": 8}, "states_at_the_fermi_level_per_eV_per_atom_of_its_element": {"Pd 4d": 0.6, "S 3p": 0.36}}, "ground_state": {"method": "r²SCAN", "program": "our DFT code", "energy_above_hull_meV_per_atom": 87, "magnetic_order": "none"}, "notes_on_the_results": {"notes": ["Within 1.5 eV of the Fermi level the density of states, per eV and atom and averaged over about 0.1 eV, is highest (0.81) at −0.60 eV. It stays above half of that from −0.97 to +0.68 eV. Within 1.5 eV of the Fermi level it is lowest (0.049) at −1.45 eV.", "The remaining notes are on the crystal's structure and ground state.", "The crystal lies 87 meV per atom above another structure of this formula, a measured one (COD 2310589) in space group Pbca."]}, "run_times": {"this_property": ["Our DFT code, r²SCAN single point with density of states (6 atoms, 432 k-points, 2,856-point k-mesh for the density of states): 20 s on 16 vCPUs (Intel Xeon)."]}}